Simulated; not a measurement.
{"property": "migration barrier of a dopant or an impurity", "host": "Ga2O3", "host_structure": "β-phase", "guest": "Si", "defect": "interstitial Si", "charge": 4, "unpaired_electrons": 0, "choice_of_charge": "A rough first look in r²SCAN tried the charges +4, +2 and 0. This one was taken as the lowest of those over part of the gap. It needn't be the stable one at a given Fermi level.", "definition": "The highest point of the lowest path that was found on which the guest can travel without end in at least one direction, counted from the defect's lowest form (a form is a relaxed local minimum), at a fixed charge and spin. As for diffusion in equilibrium, the path needn't pass through that form, though a guest that starts there has to get out of it first. The guest may take a host atom's site while that atom stays beside it (within 3.3 Å for the lowest form, unless the path has a lower one, and about 4.5 Å on the way, or 0.3 Å more in the larger cell). It leaves out the energy to form the defect, and any trapping at others.", "method": "Plane-wave PAW DFT in our DFT code, on the host's r²SCAN lattice, with the supercell fixed and all atoms free. Forms were relaxed from many starts and joined by climbing-image elastic bands, in r²SCAN at 420 eV, in 90 sites with one mean-value k-point. The search then went on from its low forms and hops in 240 sites with one mean-value k-point. In all it took 260 relaxations and 236 bands in r²SCAN. r²SCAN's barrier is from single points on the deciding structures, at 520 eV with 2×2×2 k-points. HSE06's adds to each of those the change from r²SCAN to HSE06 in the 90-site cell, where both relaxed the forms and the bands. HSE06 had no search of its own. The barrier has no spin polarisation. Single points at 420 eV, with the searches' k-points, then tested the lowest form and the highest saddle against r²SCAN's triplet and, if that lay under 2.5 eV above, against a start with opposite spins. Warnings about magnetism can come from those. A charged cell has a uniform background, and no correction, which would nearly cancel in a barrier. There is no zero-point, thermal, spin–orbit or added dispersion term.", "known_errors": "Against measured barriers of interstitials, r²SCAN missed 13 in covalent semiconductors, mostly silicon, by 0.11 eV on average (at worst 0.75 too low); 5 of H, Li and He in TiO₂, SnO₂ and In₂O₃ by 0.42 eV on average (at worst 1.15 too low); and 10 loosely measured ones, most in nitrides, by 0.43 eV on average (at worst 1.15 too low). HSE06 did about as well. None was of a halogen or in HfO₂, ZrO₂ or Al₂O₃, and a measured barrier can include trapping or be along a harder direction. The search can miss a lower form or path. A second one, with other random starts and twice the effort, moved 3 of 97 barriers by over 0.1 eV. VASP, on the same structures, came within 0.02 eV of 18 r²SCAN barriers of closed-shell defects in hosts with a gap, on average, and 0.11 at worst.", "doubts": ["Some of these results are doubtful; see the notes after them."], "migration_barrier_eV": {"r2SCAN": 1.32, "HSE06": 1.27}, "r2SCAN_barrier_is_for_travel": "along [0 0 1]", "directions": {"about": "These are r²SCAN's as relaxed, and those by extent count from form A. Directions and planes are in the conventional cell, and stand for their equivalents, which together may span more dimensions than one path does. All but the lowest had a lighter search, and so are upper bounds.", "r2SCAN_barriers_by_extent_of_travel_eV": {"along [0 0 1]": 1.32, "within the (1 0 0) plane": 2.55, "in all three dimensions": 2.88}, "if_it_never_rests_on_a_host_site": {"r2SCAN_barrier_eV": 1.3, "from_a_form_whose_r2SCAN_energy_is_eV": 0.1, "which_is": "Si between the sites. Nearest to the guest are 4 O at 1.62 to 1.67 Å."}}, "path": {"about": "Structures and energies here are r²SCAN's as relaxed, before the final single points, and energies count from form A. A letter stands for all of a form's copies by symmetry, and a hop may be taken either way. Up to five of the lowest forms are listed, with those on the path. Other atoms than those named may lie well off their sites.", "forms": {"A": {"r2SCAN_energy_eV": 0.0, "is": "Si on a site of Ga, with a displaced Ga atom 2.9 Å from it. Nearest to the guest are 4 O at 1.62 to 1.66 Å."}, "B": {"r2SCAN_energy_eV": 0.06, "is": "Si on a site of Ga, with a displaced Ga atom 3.0 Å from it. Nearest to the guest are 4 O at 1.63 to 1.67 Å."}, "C": {"r2SCAN_energy_eV": 0.1, "is": "Si between the sites. Nearest to the guest are 4 O at 1.62 to 1.67 Å."}, "D": {"r2SCAN_energy_eV": 0.21, "is": "Si between the sites. Nearest to the guest are 4 O at 1.62 to 1.66 Å."}, "E": {"r2SCAN_energy_eV": 0.23, "is": "Si between the sites. Nearest to the guest are 4 O at 1.63 to 1.67 Å."}, "F": {"r2SCAN_energy_eV": 0.36, "is": "Si 0.3 Å from a site of Ga, with a displaced Ga atom 2.5 Å from it. Nearest to the guest are 4 O at 1.61 to 1.69 Å."}, "G": {"r2SCAN_energy_eV": 0.41, "is": "Si between the sites. Nearest to the guest are 6 O at 1.78 to 1.82 Å."}, "H": {"r2SCAN_energy_eV": 0.47, "is": "Si between the sites, with a displaced Ga atom 2.8 Å from it. Nearest to the guest are 4 O at 1.62 to 1.69 Å."}, "I": {"r2SCAN_energy_eV": 0.58, "is": "Si between the sites. Nearest to the guest are 6 O at 1.77 to 1.82 Å."}, "J": {"r2SCAN_energy_eV": 0.71, "is": "Si between the sites, with a displaced Ga atom 2.8 Å from it. Nearest to the guest are 4 O at 1.64 to 1.71 Å."}, "K": {"r2SCAN_energy_eV": 0.89, "is": "Si on a site of Ga, with a displaced Ga atom 2.9 Å from it. Nearest to the guest are 4 O at 1.63 to 1.67 Å."}}, "hops": [{"hop": 1, "between": ["K", "A"], "largest_moves": "Ga by 1.6 Å and Ga by 1.1 Å", "r2SCAN_energies_along_it_eV": [0.89, 0.97, 1.05, 1.21, 1.04, 0.48, 0.19, 0.0]}, {"hop": 2, "between": ["F", "K"], "largest_moves": "Ga by 1.2 Å and Ga by 1.1 Å", "r2SCAN_energies_along_it_eV": [0.36, 0.76, 1.06, 0.98, 0.89]}, {"hop": 3, "between": ["J", "F"], "largest_moves": "Si by 1.0 Å", "r2SCAN_energies_along_it_eV": [0.71, 0.78, 1.32, 0.78, 0.36], "is_the_highest": true}, {"hop": 4, "between": ["G", "J"], "largest_moves": "Ga by 1.5 Å and Si by 0.7 Å", "r2SCAN_energies_along_it_eV": [0.41, 0.7, 0.86, 0.77, 0.71]}, {"hop": 5, "between": ["H", "F"], "largest_moves": "Si by 1.0 Å", "r2SCAN_energies_along_it_eV": [0.47, 0.57, 0.99, 0.66, 0.36]}, {"hop": 6, "between": ["H", "I"], "largest_moves": "Ga by 1.6 Å and Si by 0.7 Å", "r2SCAN_energies_along_it_eV": [0.47, 0.64, 0.84, 0.72, 0.74, 0.58]}], "a_sequence_of_hops_that_repeats": [1, 2, 3, 4, 4, 3, 5, 6, 6, 5, 2, 1], "at_the_highest_saddle": "Nearest to the guest are 3 O at 1.63 to 1.69 Å and 2 O at 1.99 to 2.03 Å."}, "r2SCAN_as_relaxed_by_sites_in_the_supercell_eV": {"90": 1.37, "240": 1.32, "90, for the larger cell's form and saddle": 1.37}, "structures": {"about": "The cells are the host's r²SCAN ones. The atoms are those within 4.5 Å of the guest, in Å from it, as r²SCAN relaxed them. The saddle needn't lie beside the lowest form.", "space_group": "C2/m (12)", "conventional_cell_ang": [[12.255, 0.0, 0.0], [0.0, 3.039, 0.0], [-1.386, 0.0, 5.64]], "supercell_ang": [[13.641, 0.0, -5.64], [-2.772, 9.117, 11.281], [-2.772, -9.117, 11.281]], "lowest_form": ["Si 0.00 0.00 0.00", "O 0.86 1.37 0.18", "O -1.29 -0.06 1.02", "O 0.88 -1.38 0.20", "O -0.51 0.00 -1.58", "Ga -1.42 -1.55 -1.96", "Ga -0.10 2.98 -0.13", "Ga 0.06 -3.06 0.04", "O 0.33 1.48 2.90", "Ga 2.88 1.50 0.56", "O 3.25 -0.01 -0.58", "O 2.68 -0.02 1.93", "O 0.35 -1.55 2.90", "Ga 2.91 -1.52 0.58", "Ga -3.32 0.02 0.50", "O -2.95 1.48 -0.67", "Ga -1.55 -1.58 2.60", "Ga -1.57 1.54 2.63", "O -2.96 -1.54 -0.88", "Ga -0.16 1.55 -3.08", "O 1.88 -1.54 -2.51", "O 1.71 1.44 -2.68", "O -1.41 2.98 1.18", "Ga 1.34 -0.03 3.24", "O -1.40 -3.02 1.17", "O -0.46 -3.06 -1.76", "O -0.53 2.99 -1.90", "Ga 2.87 0.04 -2.34", "O -1.91 -0.04 3.69", "O -3.42 -1.51 1.80", "O -3.42 1.45 1.89", "Ga 0.76 -1.57 -3.89", "O 3.11 2.97 -0.66", "O 2.63 2.98 1.89", "O -2.04 1.40 -3.68", "O 3.18 -3.05 -0.57", "O 0.02 0.01 -4.46", "O 2.66 -3.03 1.92", "Ga -3.44 1.52 -2.44"], "highest_saddle": ["Si 0.00 0.00 0.00", "O 0.44 -1.56 -0.20", "O 0.44 1.56 -0.20", "O -1.50 0.00 0.78", "O -0.90 0.00 -1.77", "O 1.56 0.00 1.30", "Ga -2.49 0.00 -0.83", "O 2.64 0.00 -0.95", "Ga 2.39 1.57 0.21", "Ga 2.39 -1.57 0.21", "Ga 0.72 0.00 2.99", "O -0.21 1.56 2.67", "O -0.21 -1.56 2.67", "Ga -0.66 -3.05 -0.39", "Ga -0.66 3.05 -0.39", "Ga 2.17 0.00 -2.72", "O 1.18 -1.53 -2.96", "O 1.18 1.53 -2.96", "Ga -2.08 -1.60 2.41", "Ga -2.08 1.60 2.41", "O -1.98 -2.96 0.92", "O -1.98 2.96 0.92", "Ga -0.70 -1.56 -3.32", "Ga -0.70 1.56 -3.32", "O -1.11 3.03 -2.15", "O -1.11 -3.03 -2.15", "O -3.50 -1.50 -1.00", "O -3.50 1.50 -1.00", "O 2.15 -3.01 1.63", "O 2.15 3.01 1.63", "O 2.71 -3.05 -0.93", "O 2.71 3.05 -0.93", "O -2.43 0.00 3.41", "Ga 0.83 -3.06 2.96", "Ga 0.83 3.06 2.96"]}, "notes_on_the_results": {"doubts": ["In r²SCAN a form with the displaced host atom further from the guest, or the host further rearranged, lies up to 0.2 eV below the lowest compact form. It isn't the zero here, so the barrier may be too low by that much, or the defect may break up before it travels."]}, "warnings_in_any_run_including_those_set_aside": {"cutoff_below_recommended": "The cutoff of 420 eV is below the recommended 500 eV.", "lost_moment": "An atom or the cell lost its initial magnetic moment.", "neb_end_point": "The first end point is at least 0.077 eV higher than another geometry on the same side of the energy maximum, so the barrier from this end point is underestimated.", "barrier_in_doubt": "The path is highest at an end point, so it has no barrier, to the accuracy of force_tolerance."}, "run_times": ["a first look at one charge, with several r²SCAN relaxations side by side, in our DFT code (91 atoms): 265 s on 16 vCPUs (AMD EPYC).", "a stretch of the search, which is many r²SCAN relaxations and elastic bands, in our DFT code, 8 runs (91 to 241 atoms): 134 to 6,532 s each on 16 vCPUs (AMD EPYC).", "r²SCAN single point, in our DFT code, 2 runs (91 atoms): 18 to 42 s each on 16 vCPUs (AMD EPYC, Intel Xeon).", "r²SCAN single point, at the higher cutoff and on the finer mesh, in our DFT code, 6 runs (241 atoms): 241 to 299 s each on 16 vCPUs (AMD EPYC).", "relaxations in r²SCAN and then in HSE06, in our DFT code, 3 runs (91 atoms): 73 to 95 s each on 16 vCPUs (AMD EPYC).", "elastic bands in r²SCAN and then in HSE06, with their ends' relaxations, in our DFT code, 3 runs (91 atoms): 221 to 366 s each on 16 vCPUs (AMD EPYC).", "HSE06 single point, in our DFT code (91 atoms): 51 s on 16 vCPUs (AMD EPYC).", "r²SCAN single points that test a closed shell against spin-polarised states, in our DFT code, 3 runs (91 to 241 atoms): 45 to 205 s each on 16 vCPUs (AMD EPYC)."]}